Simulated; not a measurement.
{"formula": "Ca2InAlSe5", "space_group": "Cmc2_1", "property": "orbital make-up of the electronic states", "method": {"name": "r²SCAN+rVV10, with Löwdin's projections of the states", "program": "our DFT code", "known_error": "In our tests on 61 crystals, our DFT code and VASP agreed within 0.05 eV on a centre and 1 point on a share nine times in ten, but another choice of orbitals often changes a share by 10 to 60% of itself, and typically moves a centre by 0.1 eV, or by 0.3 for an early metal's d and 0.7 for a metal's p."}, "notes": ["Our DFT code projects the states on free atoms' orbitals, made orthogonal by Löwdin's method, and our own script averages over energy, so counts and shares are approximate.", "A shell's centre is the mean energy of the middle 80% of its filled states, over all its element's atoms, and its marks are the means around their 10% and 90% points. Its count includes its share of the bonds, so a formally empty shell has one too.", "Energies are from the valence-band top, and states are counted down to −17 eV. A shell may have gaps between its marks, so its centre is a mean and needn't be a level. Weight in a distant band can pull a mark far out, and the centre too.", "The shares of the highest filled and the lowest empty state are means over any states that are degenerate with them. Those within 0.3 eV can differ, since a flatter band nearby can outweigh that state.", "The rest of the states lies in shells that aren't named, such as most elements' outer s, or in no orbital, as between the atoms. Most metals' empty p shells aren't projected on, so their neighbours' counts and shares take in part of that weight.", "The empty d shell of Ca is projected on for the shares, and not for the counts.", "The d shell of Ca is wide enough to take in part of the neighbours' states, so its weight in the filled states can be too high.", "These states are calculated without spin–orbit coupling, which would split In 5p and Se 4p.", "The remaining notes are on the crystal's structure and ground state.", "The gap in r²SCAN+rVV10 is typically 20 to 30% too narrow, by our tests."], "structure": {"cell": {"a": 3.936, "b": 17.817, "c": 12.493}, "sites": [["Ca", "4a", 0, 0.1085, 0], ["Ca", "4a", 0, 0.1259, 0.3525], ["In", "4a", 0, 0.2141, 0.6382], ["Al", "4a", 0, 0.4402, 0.2378], ["Se", "4a", 0, 0.0447, 0.628], ["Se", "4a", 0, 0.2821, 0.9887], ["Se", "4a", 0, 0.3114, 0.2929], ["Se", "4a", 0, 0.3608, 0.6705], ["Se", "4a", 0, 0.5026, 0.4018]], "relaxed_in": "r²SCAN+rVV10", "starting_structure": "a calculated one from the Alexandria database"}, "values": {"filled_shells": {"In 5s": {"electrons_per_atom": 1.0, "centre_eV": -5.65, "lower_mark_eV": -11.7, "upper_mark_eV": -3.3}, "In 5p": {"electrons_per_atom": 1.6, "centre_eV": null, "lower_mark_eV": null, "upper_mark_eV": -1.4}, "Al 3p": {"electrons_per_atom": 1.7, "centre_eV": null, "lower_mark_eV": null, "upper_mark_eV": -1.7}, "Se 4p": {"electrons_per_atom": 4.9, "centre_eV": -1.97, "lower_mark_eV": -4.4, "upper_mark_eV": -0.5}}, "shares_within_0.3_eV_of_the_valence_band_top_percent": {"Se 4p": 92, "Ca 3d": 3, "In 5p": 1, "Al 3p": 1, "the rest": 3}, "shares_within_0.3_eV_of_the_conduction_band_bottom_percent": {"In 5s": 41, "Se 4p": 31, "Ca 3d": 12, "Al 3p": 3, "In 5p": 2, "the rest": 11}, "shares_of_the_highest_filled_state_percent": {"Se 4p": 93, "Ca 3d": 3, "Al 3p": 1, "In 5p": 1, "the rest": 3}, "shares_of_the_lowest_empty_state_percent": {"In 5s": 42, "Se 4p": 29, "Ca 3d": 15, "In 5p": 3, "Al 3p": 1, "the rest": 9}}, "ground_state": {"method": "r²SCAN+rVV10", "program": "our DFT code", "energy_above_hull_meV_per_atom": 36, "magnetic_order": "none"}, "notes_on_the_results": {"notes": ["Part of In 5p lies far down, among the s bands, which pull its lower mark down to −12.6 eV, and can pull its centre too, which comes out at −5.50 eV, so neither is given as a value.", "Part of Al 3p lies far down, among the s bands, which pull its lower mark down to −12.7 eV, and can pull its centre too, which comes out at −6.03 eV, so neither is given as a value."]}, "run_times": {"this_property": ["Our DFT code, r²SCAN+rVV10 single point with density of states, 2 runs (18 atoms, 147 k-points, 1,125-point k-mesh for the density of states): 2.6 to 3.2 min each on 16 vCPUs (AMD EPYC).", "Of these, the runs added for the analysis of the shells (methods run: r²SCAN+rVV10) used 41 vCPU-minutes.", "Of these, the runs added for the analysis of the band edges (methods run: r²SCAN+rVV10) used 52 vCPU-minutes.", "A calculation may also rest on runs that weren't added for it."]}}